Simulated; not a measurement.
{"formula": "FeNiPd4", "space_group": "C2/m", "property": "plasma frequency and Fermi velocity", "method": {"name": "r²SCAN", "program": "The DFT code and BoltzTraP2 26.3.1", "known_error": "In our tests on 28 metals, its plasma frequencies missed the measured ones by 13% in the median and were mostly too high, most of all in the magnets Fe and FeSn, at 1.7 and 2.6 times the measured."}, "notes": ["BoltzTraP2 interpolated the bands from 15715 irreducible k-points. The sums over the Fermi surface are at 300 K, without spin–orbit coupling. The plasma frequency is Drude's, unscreened. All electrons are taken to have one mean free path λ, which isn't calculated. Correlations that make electrons heavier are left out.", "These are the figures of the magnetic order that is given, and can change much with that order.", "The remaining notes are on the crystal's structure and ground state.", "r²SCAN puts the magnetic metals Cr, Fe and Co too low in energy beside many of their compounds, so one that has been made can seem unstable, most of all where that element is among its competing phases.", "r²SCAN can give a metal moments that are too large, or that the real one lacks, and can choose the wrong order."], "caution": "The crystal's structure or ground state is in some doubt; see the notes after the results.", "values": {"plasma_frequency_eV": 5.93, "rms_fermi_velocity_1e5_m_per_s": 4.97, "resistivity_times_mean_free_path_1e-16_ohm_m2": 9.13, "lowest_plasma_frequency_eV": 5.27, "highest_plasma_frequency_eV": 6.65, "resistivity_times_mean_free_path_along_best_axis_1e-16_ohm_m2": 6.68, "resistivity_times_mean_free_path_along_worst_axis_1e-16_ohm_m2": 12.4, "spin_polarisation_of_current_percent": 37}, "structure": {"cell": {"a": 13.727, "b": 2.728, "c": 4.759, "beta": 109.88}, "sites": [["Fe", "2a", 0, 0, 0], ["Ni", "2d", 0, 0.5, 0.5], ["Pd", "4i", 0.1591, 0, 0.8276], ["Pd", "4i", 0.3411, 0, 0.6712]], "relaxed_in": "r²SCAN", "starting_structure": "a calculated one from the Alexandria database"}, "ground_state": {"method": "r²SCAN", "program": "dft", "energy_above_hull_meV_per_atom": 60, "magnetic_order": "ferromagnetic", "kind_of_order_is_decided_in_this_method": false}, "notes_on_the_results": {"notes": ["The plasma frequency is 6.65 eV along b, 5.80 at 7° from the normal to the ab plane and 5.27 at 7° from a, with a root mean square of 5.93.", "The resistivity times λ is 6.68 × 10⁻¹⁶ Ω m² along b, 10.2 at 5° from the normal to the ab plane and 12.4 at 5° from a, with a harmonic mean of 9.13.", "The mean plasma frequency is 4.92 eV for the majority spin and 3.32 eV for the minority spin, which add in squares. In these sums the two spins have 0.12 and 0.64 states per eV and atom, with root-mean-square velocities of 10.3 and 3.04 × 10⁵ m/s. With one relaxation time, the current's spin polarisation is 37%, in favour of the majority spin.", "The remaining notes are on the crystal's structure and ground state.", "The crystal lies 60 meV per atom above another structure of this formula, one built by analogy with a form of NiPd₄Al, in space group Cmmm.", "The magnetic order is undecided, since the lowest states are too close to rank with confidence."]}, "run_times": {"this_property": ["r²SCAN single point with band energies, 48 runs (6 atoms, 1,080 k-points, spin-polarised): from 14 s (bands at 357 k-points) to 80 s (bands at 561 k-points) on 16 vCPUs, summing to 23 min.", "BoltzTraP2, band interpolation and Boltzmann transport, 3 runs (6 atoms, 21 bands): from 24 s (238 irreducible k-points) to 41 s (1,796 irreducible k-points) on 4 vCPUs (AMD EPYC), summing to 1.7 min.", "BoltzTraP2, band interpolation and Boltzmann transport, 2 runs (6 atoms, 21 bands): 3.2 min (5,096 irreducible k-points) and 14 min (15,715 irreducible k-points) on 32 vCPUs.", "Together these used 15 vCPU-hours."]}}